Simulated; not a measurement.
{"formula": "BaRh2(P2O7)2", "space_group": "P-1", "property": "dielectric response", "method": {"name": "r²SCAN perturbation theory, at 0 K", "program": "dft", "known_error": "In our tests against measurements, in r²SCAN, electronic permittivities under 5, in transition metals' compounds, were typically 10% off (4 crystals), and static ones under 20 were 4% off (85, mostly measured at room temperature)."}, "notes": ["The indices and the reflectance, at normal incidence, hold well below the gap and above the vibrations, and the polarisability is by Clausius and Mossotti's relation. A single permittivity is a mean over directions, and the single index and the reflectance follow from the mean electronic permittivity. The principal indices are listed lowest first, and the birefringence is their spread.", "Tensors have x along a and y in the plane of a and b, and a Born tensor is that of the atom at its site's listed position, with a row for each direction of the field. An element's sites are numbered in the structure's order.", "The listed frequencies are harmonic, at Γ and transverse, with each degenerate set given once. Stability away from Γ wasn't calculated.", "The remaining notes are on the crystal's structure and ground state.", "In our tests on compounds of Rh, Ir, Pd, Pt or Au with oxygen or a halogen, the gap in r²SCAN was typically 30 to 50% narrower than HSE06's, which may itself be too wide."], "values": {"static_permittivity": 6.67, "electronic_permittivity": 3.49, "ionic_permittivity": 3.18, "refractive_index": 1.87, "principal_refractive_indices": [1.811, 1.859, 1.936], "birefringence": 0.125, "reflectance_below_the_gap": 0.092, "electronic_polarisability_Å3_per_formula_unit": 30.1, "static_permittivity_tensor": [[7.13, 0, -0.38], [0, 7.09, -0.28], [-0.38, -0.28, 5.8]], "electronic_permittivity_tensor": [[3.59, -0.16, 0.07], [-0.16, 3.57, 0.03], [0.07, 0.03, 3.31]], "born_charges_e": [{"site": "Ba", "mean": 2.78, "tensor": [[2.87, 0.14, 0.42], [0.09, 3.14, 0.04], [0.58, 0.07, 2.34]]}, {"site": "Rh", "mean": 2.9, "tensor": [[2.95, -0.32, -0.12], [-0.14, 2.84, -0.01], [0.13, 0.04, 2.9]]}, {"site": "P1", "mean": 3.94, "tensor": [[4.75, 0.43, 0.41], [0.23, 3.39, -0.15], [-0.71, 0.66, 3.69]]}, {"site": "P2", "mean": 4.02, "tensor": [[3.12, -0.05, 0.32], [-0.62, 4.48, 0.55], [-0.89, -0.93, 4.46]]}, {"site": "O1", "mean": -1.72, "tensor": [[-3.05, -0.99, -0.51], [-0.42, -1.11, -0.11], [-0.08, -0.23, -1.01]]}, {"site": "O2", "mean": -1.7, "tensor": [[-1.24, 0.2, -0.02], [0.22, -1.16, -0.35], [0.22, -0.82, -2.71]]}, {"site": "O3", "mean": -1.8, "tensor": [[-1.89, -0.88, 0.35], [-0.84, -1.92, 0.5], [0.75, 0.78, -1.6]]}, {"site": "O4", "mean": -1.81, "tensor": [[-1.4, 0.57, -0.54], [0.8, -2.72, 0.4], [-0.43, 0.22, -1.31]]}, {"site": "O5", "mean": -1.74, "tensor": [[-3.09, 0.6, 0.1], [0.26, -1.24, 0.22], [0.34, 0.01, -0.88]]}, {"site": "O6", "mean": -1.83, "tensor": [[-0.93, 0.33, -0.07], [0.42, -3.14, -1.08], [0, -0.25, -1.41]]}, {"site": "O7", "mean": -1.65, "tensor": [[-0.66, 0.04, -0.14], [0.03, -0.99, 0.02], [0.39, 0.48, -3.31]]}], "infrared_active_frequencies_cm-1": [68, 103, 129, 176, 190, 208, 221, 235, 268, 301, 328, 348, 350, 390, 433, 442, 483, 521, 557, 587, 595, 626, 761, 926, 979, 1004, 1038, 1054, 1109, 1216], "permittivity_that_each_adds": [0.51, 0.54, 0.29, 0.02, 0.02, 0.04, 0.03, 0.01, 0.03, 0.05, 0.04, 0.1, 0.04, 0.07, 0.1, 0.02, 0.02, 0.04, 0.21, 0.03, 0.1, 0.02, 0.03, 0.17, 0.18, 0.05, 0.15, 0.11, 0.1, 0.05], "other_optical_frequencies_cm-1": [103, 125, 169, 184, 190, 208, 227, 239, 251, 292, 313, 346, 354, 401, 425, 448, 506, 536, 566, 588, 607, 635, 770, 928, 984, 1001, 1043, 1075, 1093, 1179], "highest_polar_longitudinal_frequency_cm-1": 1267}, "structure": {"cell": {"a": 6.181, "b": 6.226, "c": 7.775, "alpha": 97.14, "beta": 101.07, "gamma": 105.72}, "sites": [["Ba", "1a", 0, 0, 0], ["Rh", "2i", 0.3714, 0.6926, 0.2244], ["P", "2i", 0.18, 0.4563, 0.8012], ["P", "2i", 0.4788, 0.2486, 0.3346], ["O", "2i", 0.0658, 0.6966, 0.28], ["O", "2i", 0.2029, 0.6387, 0.9602], ["O", "2i", 0.264, 0.5918, 0.6518], ["O", "2i", 0.3076, 0.3603, 0.2383], ["O", "2i", 0.3262, 0.2988, 0.8442], ["O", "2i", 0.4329, 0.026, 0.2063], ["O", "2i", 0.454, 0.224, 0.5195]], "relaxed_in": "r²SCAN", "starting_structure": "a guess, made by putting other elements into another crystal's structure, and relaxing or resizing it with learned potentials"}, "ground_state": {"method": "r²SCAN", "program": "dft", "energy_above_hull_meV_per_atom": 0, "magnetic_order": "none"}, "notes_on_the_results": {"notes": ["Of the 3.18 that the ions add to the mean permittivity, 0.54 comes from the vibration at 103 cm⁻¹ (kinetic energy 77% Ba and 12% O), 0.51 from that at 68 cm⁻¹ (80% Ba) and 0.29 from that at 129 cm⁻¹ (72% Ba, 13% O and 11% Rh). The polar vibrations' mean frequency, weighted by what each adds and taken over inverse squares, is 130 cm⁻¹.", "The lowest optical vibration's kinetic energy is 80% Ba, and the highest one's 63% O and 37% P.", "The structure's symmetry forbids piezoelectricity."]}, "run_times": {"this_property": ["r²SCAN DFPT Γ-point phonons, permittivity and Born charges with their ground state (21 atoms, 60 k-points, further k-points of its own for the field's response): 84 s on 16 vCPUs (AMD EPYC)."]}}